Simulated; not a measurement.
{"formula": "Zr8FeRh3", "space_group": "C222", "property": "magnetic moments under pressure", "method": {"name": "r²SCAN, from cells of slightly less and more volume with the shape and atoms relaxed, at 0 K", "program": "dft", "known_error": "In our tests of r²SCAN on three strongly magnetic metals, the net moment's fall with pressure was within 12% of the measured one in two of them, but three times too small in YFe₂, and in 29 crystals whose d ln m/d ln V was 1 or more, another meta-GGA found no magnetic order in half, and typically differed by a factor of two in the rest."}, "notes": ["The remaining notes are on the crystal's structure and ground state.", "r²SCAN puts the magnetic metals Cr, Fe and Co too low in energy beside many of their compounds, so one that has been made can seem unstable, most of all where that element is among its competing phases.", "r²SCAN can give a metal moments that are too large, or that the real one lacks, and can choose the wrong order."], "caution": "The crystal's structure or ground state is in some doubt; see the notes after the results.", "structure": {"cell": {"a": 5.547, "b": 9.161, "c": 9.299}, "sites": [["Zr", "4k", 0.25, 0.25, 0.0867], ["Zr", "4k", 0.25, 0.25, 0.4147], ["Zr", "8l", 0.249, 0.0826, 0.7507], ["Fe", "2a", 0, 0, 0], ["Rh", "2b", 0, 0.5, 0], ["Rh", "2c", 0.5, 0, 0.5], ["Rh", "2d", 0, 0, 0.5]], "relaxed_in": "r²SCAN", "starting_structure": "a calculated one, made by putting other elements into a structure from the Materials Project or the Crystallography Open Database and relaxing it with the learned potential PET-OMat"}, "values": {"log_moment_slope_with_log_volume": 2.03, "hydrostatic_bulk_modulus_GPa": 121}, "ground_state": {"method": "r²SCAN", "program": "dft", "energy_above_hull_meV_per_atom": 37, "magnetic_order": "ferromagnetic", "kind_of_order_is_decided_in_this_method": false}, "notes_on_the_results": {"notes": ["With 2% less and more volume (steps of 0.02 in ln V), and the shape and atoms relaxed, in the same magnetic order, the pressure changes by +2.54 and −2.32 GPa, which is a bulk modulus of 121 GPa. Each 1% of volume changes a by 0.45%, b by 0.21% and c by 0.34%.", "The integral of the spin density's size, which is 0.37 μB per atom, changes by −4.24% when squeezed and by +3.89% when stretched, so d ln m/d ln V is 2.03. The net moment changes by −0.032 and −0.034 μB per formula unit.", "The remaining notes are on the crystal's structure and ground state.", "The magnetic order is undecided, since the lowest states are too close to rank with confidence."]}, "run_times": {"this_property": ["r²SCAN relaxation in a fixed cell, 8 runs (12 atoms, 384 k-points, spin-polarised): from 80 s (3 steps) to 4.8 min (4 steps) on 16 vCPUs, summing to 24 min."]}}